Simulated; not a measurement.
{"formula": "Sr2MgAs2", "space_group": "Cmc2_1", "property": "orbital make-up of the electronic states", "method": {"name": "r²SCAN+rVV10, with Löwdin's projections of the states", "program": "our DFT code", "known_error": "In our tests on 61 crystals, our DFT code and VASP agreed within 0.05 eV on a centre and 1 point on a share nine times in ten, but another choice of orbitals often changes a share by 10 to 60% of itself, and typically moves a centre by 0.1 eV, or by 0.3 for an early metal's d and 0.7 for a metal's p."}, "notes": ["Our DFT code projects the states on free atoms' orbitals, made orthogonal by Löwdin's method, and our own script averages over energy, so counts and shares are approximate.", "A shell's centre is the mean energy of the middle 80% of its filled states, over all its element's atoms, and its marks are the means around their 10% and 90% points. Its count includes its share of the bonds, so a formally empty shell has one too.", "Energies are from the valence-band top, and states are counted down to −17 eV. A shell may have gaps between its marks, so its centre is a mean and needn't be a level. Weight in a distant band can pull a mark far out, and the centre too.", "The shares of the highest filled and the lowest empty state are means over any states that are degenerate with them. Those within 0.3 eV can differ, since a flatter band nearby can outweigh that state.", "The rest of the states lies in shells that aren't named, such as most elements' outer s, or in no orbital, as between the atoms. Most metals' empty p shells aren't projected on, so their neighbours' counts and shares take in part of that weight.", "The empty d shell of Sr is projected on for the shares, and not for the counts.", "The d shell of Sr is wide enough to take in part of the neighbours' states, so its weight in the filled states can be too high.", "The remaining notes are on the crystal's structure and ground state.", "The gap in r²SCAN+rVV10 is typically 20 to 30% too narrow, by our tests."], "values": {"filled_shells": {"As 4s": {"electrons_per_atom": 1.8, "centre_eV": -9.52, "lower_mark_eV": -9.9, "upper_mark_eV": -8.6}, "As 4p": {"electrons_per_atom": 5.0, "centre_eV": -1.37, "lower_mark_eV": -2.8, "upper_mark_eV": -0.6}}, "shares_within_0.3_eV_of_the_valence_band_top_percent": {"As 4p": 84, "Sr 4d": 13, "the rest": 3}, "shares_within_0.3_eV_of_the_conduction_band_bottom_percent": {"Sr 4d": 76, "As 4p": 5, "As 4s": 3, "the rest": 17}, "shares_of_the_highest_filled_state_percent": {"As 4p": 88, "Sr 4d": 10, "the rest": 2}, "shares_of_the_lowest_empty_state_percent": {"Sr 4d": 84, "As 4p": 2, "As 4s": 1, "the rest": 13}}, "structure": {"cell": {"a": 4.438, "b": 16.758, "c": 7.66}, "sites": [["Sr", "4a", 0, 0.0366, 0], ["Sr", "4a", 0, 0.2037, 0.3339], ["Mg", "4a", 0, 0.405, 0.1493], ["As", "4a", 0, 0.1713, 0.7329], ["As", "4a", 0, 0.44, 0.7966]], "relaxed_in": "r²SCAN+rVV10", "starting_structure": "a calculated one, made by putting other elements into a structure from the Materials Project or the Crystallography Open Database and relaxing it with the learned potential PET-OMat"}, "ground_state": {"method": "r²SCAN+rVV10", "program": "our DFT code", "energy_above_hull_meV_per_atom": 0, "magnetic_order": "none"}, "run_times": {"this_property": ["Our DFT code, r²SCAN+rVV10 single point with density of states, 2 runs (10 atoms, 144 k-points, 1,352-point k-mesh for the density of states): 66 to 71 s each on 16 vCPUs (AMD EPYC).", "Of these, the runs added for the analysis of the shells (methods run: r²SCAN+rVV10) used 19 vCPU-minutes.", "Of these, the runs added for the analysis of the band edges (methods run: r²SCAN+rVV10) used 18 vCPU-minutes.", "A calculation may also rest on runs that weren't added for it."]}}